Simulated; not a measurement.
{"formula": "K2Na2Eu4Nb2O13", "space_group": "C2/c", "property": "refractive index and optical absorption", "method": {"name": "r²SCAN by independent particles, moved to HSE06's gap, without excitons, local fields, phonons or spin–orbit coupling", "program": "dft", "known_error": "We have no test on magnets, and in our tests on 54 other crystals with direct gaps over 1.2 eV, it missed the refractive index measured below the gap by 3% on average."}, "notes": ["Spin–orbit coupling, which is left out, splits a partly filled f shell, and may change the gap and this spectrum markedly.", "The onsets share the error of HSE06's gap. We have no test on trivalent europium, whose empty 4f level may set the gap, and in our tests on three chalcogenides of divalent europium, whose gaps start from 4f levels, HSE06 was 1 to 1.5 eV narrower than the measured gap.", "The remaining notes are on the crystal's structure and ground state.", "r²SCAN puts Eu's filled 4f levels too high, which narrows the gap of a compound of divalent Eu or closes it, and its volume can be 5% too small. It also binds trivalent Eu too weakly, by about 0.6 eV for each Eu atom beyond its usual error, in our test against measurement.", "Beside the open 4f shell of trivalent Ce, Eu or Yb, the gap in r²SCAN usually opens at the 4f levels, and was 4 to 8 times too narrow in our tests on five oxides.", "r²SCAN can choose the wrong magnetic order, or give one to a crystal that really has none."], "caution": "Some of these results are doubtful; see the notes after them.", "values": {"refractive_index_at_long_wavelengths": 1.88, "electronic_permittivity": 3.52, "refractive_index_at_589_nm": 1.92, "refractive_index_at_589_nm_by_polarisation": {"at 42° from a": 1.9, "at 16° from c": 1.93, "along b": 1.94}, "birefringence_at_long_wavelengths": 0.028, "birefringence_at_589_nm": 0.038, "abbe_number": 21, "onset_of_direct_absorption_at_1_per_μm_eV": 3.25, "onset_above_band_gap_eV": 0.0, "onset_of_direct_absorption_at_10_per_μm_eV": 3.59, "direct_absorption_at_589_nm_per_μm": 0, "efficiency_of_an_ideal_solar_cell_0.5_μm_thick_by_direct_absorption_percent": 2.5}, "structure": {"cell": {"a": 24.123, "b": 5.656, "c": 11.198, "beta": 116.62}, "sites": [["K", "8f", 0.2495, 0.0493, 0.1334], ["Na", "8f", 0.1584, 0.4648, 0.5234], ["Eu", "8f", 0.0627, 0.0414, 0.9486], ["Eu", "8f", 0.0627, 0.4663, 0.6744], ["Nb", "8f", 0.1513, 0.0318, 0.2824], ["O", "4e", 0, 0.7418, 0.25], ["O", "8f", 0.001, 0.2509, 0.4786], ["O", "8f", 0.1021, 0.23, 0.342], ["O", "8f", 0.1308, 0.1915, 0.6377], ["O", "8f", 0.1319, 0.2737, 0.1415], ["O", "8f", 0.1339, 0.2276, 0.8756], ["O", "8f", 0.2358, 0.0593, 0.3765]], "relaxed_in": "r²SCAN", "starting_structure": "a measured one from the Crystallography Open Database"}, "ground_state": {"method": "r²SCAN", "program": "dft", "energy_above_hull_meV_per_atom": 0, "magnetic_order": "ferromagnetic", "kind_of_order_is_decided_in_this_method": false}, "notes_on_the_results": {"notes": ["Every transition is moved up by 2.82 eV, which makes the least direct gap 3.25 eV, as in HSE06. That is also its band gap.", "The transition across r²SCAN's least direct gap, at Γ, is forbidden or nearly so: its Kane energy 2|p|²/m is under 0.01 eV. No transition at that point up to 3.0 eV higher has a mean Kane energy of 1 eV.", "The polarisations' onsets lie close together: their spread, from where one reaches 1 per μm to where all do, is 0.01 eV.", "Up to 10 eV, the mean ε₂, smoothed by 0.1 eV, has peaks of 1.5 at 3.7 eV, 0.81 at 5.0 eV and 4.4 at 9.6 eV.", "The shift exceeds the gap that it corrects, so the strength of the absorption near the edge is uncertain. Where that absorption is strong, the index is uncertain too, even at long wavelengths. In a magnet one shift for all transitions is crude, and those within an ion's own shell, which colour many such crystals, are missing. r²SCAN misplaces the f levels of Eu, so the transitions from or to them are unreliable.", "The remaining notes are on the crystal's structure and ground state.", "Its Eu has a moment of about 6 μB, which marks it as trivalent, or nearly so. The real trivalent ion has no moment in its ground state, since its orbital moment, which is left out here, cancels its spin. r²SCAN also puts its one empty majority-spin 4f level at or just above the Fermi level, which closes any real gap or makes it far too narrow.", "The magnetic order is undecided, since the lowest states are too close to rank with confidence."]}, "run_times": {"this_property": ["HSE06 single point with band energies (46 atoms, 15 k-points, bands at 8 k-points, spin-polarised): 2.0 min on 32 vCPUs (AMD EPYC).", "r²SCAN single point with independent-particle optics (46 atoms, 64 k-points, 32-point k-mesh for the optics, 491 bands, k·p interpolation between the k-points, spin-polarised): 3.7 min on 16 vCPUs (AMD EPYC).", "r²SCAN single point with independent-particle optics (46 atoms, 64 k-points, 1 k-point for the optics, 169 empty bands, spin-polarised): 6.2 min on 16 vCPUs (AMD EPYC).", "Together these used 3.7 vCPU-hours."]}}